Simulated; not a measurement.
{"formula": "MgV2O6", "space_group": "Pbcn", "property": "point defect", "of": {"defect": "Al on Mg's site"}, "method": {"name": "r²SCAN supercell at one k-point, searched from several starting structures in PBEsol, corrected for its size, and set against HSE06's band edges", "program": "VASP 6.6.1, with our DFT code for the band edges and the permittivity, and pydefect 0.10.1 for the correction", "known_error": "Twenty donors' levels were 0.15 eV from measured ones on average, but the seven deeper than 0.1 eV were 0.4 off and the worst 1.4; formation energies were 0.5 eV off for Schottky and Frenkel pairs, nearly all in halides, and a like calculation of neutral oxygen vacancies was 0.8 eV off."}, "notes": ["Charges from +1 to −1 were calculated, in a supercell of 144 atoms whose images lie 11.1 Å apart. There, at one mean-value k-point, away from Γ, VASP relaxed eight defect structures with PBEsol, and then, with r²SCAN, the best at each charge that the defect held. A relaxation stops, often at its first step in the second functional, once it is predicted to gain under 4 meV more in the first or 8 meV in the second, and that gain is counted. One that runs out of steps may have up to 50 meV left. The size correction (after Kumagai and Oba) uses a static permittivity of 17 to 29 by axis.", "Only the nearest neighbours are listed, so longer bonds may be left out. In such a compound of V, HSE06's gap may be too wide as well as too narrow, and the levels' depths err with it. The edges' error also passes into the formation energies of charged states, and of those with a shallow or localised carrier.", "The remaining notes are on the crystal's structure and ground state.", "A real form can lie above another if it is made at high pressure or temperature. DFT can also misrank two forms, as r²SCAN puts rutile above anatase, and hcp Co above bcc.", "In our tests on thirteen oxides of pentavalent V, the gap in r²SCAN was from 13% narrower than the measured one to 30% wider, and more often wider."], "caution": "Some of these results are doubtful; see the notes after them.", "structure": {"cell": {"a": 13.548, "b": 5.57, "c": 4.8}, "sites": [["Mg", "4c", 0, 0.1825, 0.25], ["V", "8d", 0.1624, 0.3154, 0.7452], ["O", "8d", 0.0837, 0.1219, 0.6022], ["O", "8d", 0.0986, 0.401, 0.0476], ["O", "8d", 0.2464, 0.3617, 0.4021]], "relaxed_in": "r²SCAN", "starting_structure": "a calculated one from the Materials Project"}, "values": {"host_band_gap_eV": 3.56, "stable_charges": [1, 0], "further_charges_may_be_stable": true, "transition_levels": [{"charges": "+1/0", "above_valence_band_eV": 2.88, "below_conduction_band_eV": 0.68, "kind": "electron localised at the defect"}], "formation_energy_with_fermi_level_at_valence_band_top_eV": {"+1": -1.99, "0": 0.9}, "formation_energy_with_fermi_level_in_mid_gap_eV": -0.2, "growth_for_these_energies": {"favours_the_defect": "most", "chemical_potentials_from_elements_at_0_K_eV": {"Al": -6.42, "Mg": -5.26}, "in_equilibrium_with": ["the phases into which the crystal would decompose, in its place", "solid Mg₂V₂O₇ from the Materials Project", "solid V₆O₁₃ from the Materials Project", "solid AlVO₄ from the Materials Project"]}, "unpaired_electrons": {"+1": 0, "0": 1}, "capture_of_a_carrier": {"charge_before": 0, "captures": "hole", "zero_phonon_line_eV": 2.88, "relaxation_energy_eV": 0.66, "mean_phonon_energy_meV": 79, "huang_rhys_factor": 8.3, "classical_barrier_to_nonradiative_capture_eV": 1.88, "emission_peak_if_radiative_eV": 2.23, "emission_width_at_300_K_eV": 0.56}}, "ground_state": {"method": "r²SCAN", "program": "our DFT code", "energy_above_hull_meV_per_atom": 21, "magnetic_order": "none"}, "notes_on_the_results": {"notes": ["Aligned by the mean electrostatic potential, HSE06's valence-band top lies 0.63 eV below r²SCAN's, and its conduction-band bottom 0.49 eV above r²SCAN's, whose gap is 2.45 eV with the supercell's settings. Unless it is said below, a deep level stays put while those edges move, so its depth changes by that edge's shift.", "At the level (+1/0) the electron is localised on a single V (one with 6 O neighbours). Its energy is taken from the orbital that it fills, in the distorted cell with that orbital empty, since r²SCAN would spread it out, and moves with the conduction-band bottom from r²SCAN to HSE06. It isn't known whether the defect can turn negative, since no starting structure put a second electron into the first one's distortion.", "At a charge of +1, it has 6 O at 1.90 to 2.00 Å, where Mg had 6 O at 2.05 to 2.16 Å. At a charge of 0 the defect has the localised electron. 75% of its orbital is on one V. The V's 6 bonds to O, of 1.67 to 2.20 Å, change by between −0.01 and +0.11 Å.", "These energies put the crystal 8 meV per atom above its competing phases of other formulas, which is within the functional's error, so it is taken as level with them, which narrows the chemical potentials' range or fixes them.", "At a charge of 0 the defect can capture a hole from the valence-band top, which frees 2.88 eV. The atoms then move, by 1.5 amu^½ Å in mass-weighted distance, and give 0.66 eV to phonons, so the emission peaks at 2.23 eV. Of that relaxation, 0.20 eV is the correction for the cell's size, mostly for the ions' polarisation beyond it. The motion and its forces are only those within the cell. By the forces that set off that motion, the phonons' mean energy is 79 meV, and so the Huang–Rhys factor is 8.3. That makes the band 0.54 eV wide at half its height in the cold, and 0.56 eV at 300 K. The two states' parabolas cross 1.9 eV up, which is the classical barrier to capture without light. Any error in HSE06's gap passes into these energies. Stiff modes rule the phonons' mean energy, so the Huang–Rhys factor is a lower bound. The hole is taken from its band's edge, though by this method it first traps itself in this crystal, by 0.38 eV, which would lower the zero-phonon line by as much. In our tests in GaN, this method's emission peaks were 0.15 to 0.9 eV too low.", "At a charge of −1 the extra electrons spread widely from each of the search's usual starting structures that settled in PBEsol, whose conduction band lies too low. So four distorted starting structures were relaxed again at a k-point where that band lies 0.06 eV higher. None gave a settled structure with those electrons localised in the gap. A DX centre isn't ruled out.", "By this method an electron also traps itself in the perfect crystal, by 0.48 eV, so no more than the rest of its depth binds it to the defect.", "O₂ is taken as no richer than at 1000 K and 1 bar, and all else is at 0 K. With the Fermi level less than 1.99 eV above the valence-band top its energy is below zero, so it would form until it had pushed the Fermi level back.", "The remaining notes are on the crystal's structure and ground state.", "The crystal lies 21 meV per atom above another structure of this formula, one built by analogy with a form of NiV₂O₆, in space group C2/c.", "Another structure of this formula, a measured one (COD 1522587) in space group C2/m, lies 8 meV per atom below the crystal."]}, "run_times": {"this_property": ["Our DFT code, r²SCAN single point (36 atoms, 24 k-points): 20 s on 4 vCPUs (AMD EPYC).", "Our DFT code, HSE06 single point with band energies (36 atoms, 24 k-points, bands at 2 k-points): 2.7 min on 16 vCPUs (AMD EPYC).", "Our DFT code, r²SCAN single point with band energies (36 atoms, 64 k-points, bands at 4 k-points): 12 s on 16 vCPUs (AMD EPYC).", "Our DFT code, r²SCAN DFPT Γ-point phonons, permittivity and Born charges with their ground state (36 atoms, 40 k-points, further k-points of its own for the field's response): 2.1 min on 16 vCPUs (AMD EPYC).", "pydefect, finite-size charge corrections, 15 runs: 2 to 6 s each on 4 vCPUs (AMD EPYC), summing to 53 s.", "Its runs, timed or not, include those on the perfect crystal, and any on an element, but not those behind its hull of competing phases."]}}